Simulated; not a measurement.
{"formula": "AgZn2AlS4", "space_group": "I-42m", "property": "elastic stiffness", "method": {"name": "r²SCAN, from the stresses under strains of about 1% with the atoms relaxed, at 0 K", "program": "dft", "known_error": "In our tests of r²SCAN on semiconductors and insulators without moments, the bulk modulus was typically 6% from the measured one (167 crystals), and the shear modulus 4%, mostly too high (57)."}, "notes": ["The constants are the independent ones, in Voigt's notation, with x along a and y in the plane of a and b.", "The first three moduli are a polycrystal's, as Hill's means of Reuss's and Voigt's bounds, and they give the sound speeds and the Debye temperature. The hydrostatic bulk modulus is a single crystal's, in the limit of zero pressure. The minimum conductivity is Cahill's estimate of what vibrations alone would carry in the same solid fully disordered, at high temperature, and isn't the crystal's.", "An elastically stable crystal can still have unstable vibrations.", "The remaining notes are on the crystal's structure and ground state.", "r²SCAN puts Cu's and Ag's filled d levels too high, so such a compound's gap is typically 0.6 to 1.1 eV too narrow, and can close."], "values": {"bulk_modulus_GPa": 75.4, "shear_modulus_GPa": 28.2, "young_modulus_GPa": 75.3, "poisson_ratio": 0.33, "elastically_stable": true, "elastic_constants_GPa": {"C11": 99.5, "C12": 62.9, "C13": 64.3, "C33": 97.1, "C44": 38.4, "C66": 40.4}, "density_g_per_cm3": 4.01, "hydrostatic_bulk_modulus_GPa": 75.4, "bulk_modulus_bounds_GPa": [75.4, 75.4], "shear_modulus_bounds_GPa": [26.1, 30.4], "universal_anisotropy_index": 0.83, "bulk_over_shear_modulus": 2.67, "young_moduli_along_x_y_z_GPa": [49.7, 49.7, 46.2], "linear_compressibilities_along_x_y_z_per_TPa": [4.37, 4.37, 4.51], "longitudinal_sound_speed_km_per_s": 5.31, "transverse_sound_speed_km_per_s": 2.65, "mean_sound_speed_km_per_s": 2.98, "debye_temperature_K": 324, "minimum_lattice_thermal_conductivity_W_per_m_K": 0.79}, "structure": {"cell": {"a": 5.538, "c": 10.63}, "sites": [["Ag", "2a", 0, 0, 0], ["Zn", "4d", 0, 0.5, 0.25], ["Al", "2b", 0, 0, 0.5], ["S", "8i", 0.2292, 0.2292, 0.3711]], "relaxed_in": "r²SCAN", "starting_structure": "a calculated one from the Alexandria database"}, "ground_state": {"method": "r²SCAN", "program": "dft", "energy_above_hull_meV_per_atom": 13, "magnetic_order": "none"}, "run_times": {"this_property": ["r²SCAN relaxation in a fixed cell for the elastic constants, 2 runs (8 atoms, 147 k-points, 5 steps): 9 s each on 16 vCPUs (AMD EPYC).", "r²SCAN relaxation in a fixed cell for the elastic constants, 3 runs (8 atoms, 147 k-points): from 10 s (1 step) to 29 s (5 steps) on 4 vCPUs (AMD EPYC), summing to 65 s.", "Together these used 9.1 vCPU-minutes."]}}